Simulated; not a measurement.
{"formula": "Y3RuGa3Si2", "space_group": "P-62m", "property": "orbital make-up of the electronic states", "method": {"name": "r²SCAN, with Löwdin's projections of the states", "program": "our DFT code", "known_error": "In our tests on 61 crystals, our DFT code and VASP agreed within 0.05 eV on a centre and 1 point on a share nine times in ten, but another choice of orbitals often changes a share by 10 to 60% of itself, and typically moves a centre by 0.1 eV, or by 0.3 for an early metal's d and 0.7 for a metal's p."}, "notes": ["Our DFT code projects the states on free atoms' orbitals, made orthogonal by Löwdin's method, and our own script averages over energy, so counts and shares are approximate.", "A shell's centre is the mean energy of the middle 80% of its filled states, over all its element's atoms, and its marks are the means around their 10% and 90% points. Its count includes its share of the bonds, so a formally empty shell has one too.", "Energies are from the Fermi level, and states are counted down to −12 eV, or −17 for Y 4d, Ga 4s, Ga 4p and Si 3p. A shell may have gaps between its marks, so its centre is a mean and needn't be a level. Weight in a distant band can pull a mark far out, and the centre too.", "Densities of states are of both spins, and are converged to about 5%, except beside narrow peaks and in dips. Those at the Fermi level are averaged over about 0.1 eV, so beside a steep edge they take in its tail.", "The rest of the states lies in shells that aren't named, such as most elements' outer s, or in no orbital, as between the atoms. Most metals' empty p shells aren't projected on, so their neighbours' counts and shares take in part of that weight.", "The d shell of Y is wide enough to take in part of the neighbours' states, so its weight in the filled states and at the Fermi level can be too high."], "structure": {"cell": {"a": 6.882, "c": 4.226}, "sites": [["Y", "3f", 0.4164, 0, 0], ["Ru", "1a", 0, 0, 0], ["Ga", "3g", 0.7678, 0, 0.5], ["Si", "2d", "1/3", "2/3", 0.5]], "relaxed_in": "r²SCAN", "starting_structure": "a calculated one from the Alexandria database"}, "values": {"filled_shells": {"Y 4d": {"electrons_per_atom": 2.1, "centre_eV": -2.57, "lower_mark_eV": -7.2, "upper_mark_eV": -0.5}, "Ru 4d": {"electrons_per_atom": 7.4, "centre_eV": -1.81, "lower_mark_eV": -3.6, "upper_mark_eV": -0.7}, "Ga 4s": {"electrons_per_atom": 1.0, "centre_eV": -6.76, "lower_mark_eV": -9.5, "upper_mark_eV": -2.6}, "Ga 4p": {"electrons_per_atom": 2.1, "centre_eV": -3.28, "lower_mark_eV": -7.9, "upper_mark_eV": -0.7}, "Si 3p": {"electrons_per_atom": 3.0, "centre_eV": -2.72, "lower_mark_eV": -6.0, "upper_mark_eV": -1.1}}, "states_at_the_fermi_level_per_eV_per_atom": 0.34, "mean_states_per_eV_per_atom_in_ranges_from_the_fermi_level": {"−1.5 to 0 eV": 0.58, "−0.3 to 0 eV": 0.38, "0 to 0.3 eV": 0.25, "0 to 1.5 eV": 0.35}, "shares_at_the_fermi_level_percent": {"Y 4d": 41, "Ga 4p": 21, "Ru 4d": 18, "Si 3p": 10, "Ga 4s": 3, "the rest": 7}, "states_at_the_fermi_level_per_eV_per_atom_of_its_element": {"Y 4d": 0.41, "Ru 4d": 0.53, "Ga 4s": 0.031, "Ga 4p": 0.22, "Si 3p": 0.14}}, "ground_state": {"method": "r²SCAN", "program": "our DFT code", "energy_above_hull_meV_per_atom": 102, "magnetic_order": "none"}, "notes_on_the_results": {"notes": ["Within 1.5 eV of the Fermi level the density of states, per eV and atom and averaged over about 0.1 eV, is highest (0.97) at the lower end of that range. Within 1.5 eV of the Fermi level it is lowest (0.20) at +0.30 eV."]}, "run_times": {"this_property": ["Our DFT code, r²SCAN single point with density of states (9 atoms, 324 k-points, 1,936-point k-mesh for the density of states): 21 s on 16 vCPUs (AMD EPYC)."]}}